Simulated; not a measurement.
{"defect": "a dangling bond on Si, backed by two Si and one Ge", "passivant": "Cl", "place": "0.5 Å into the Si₀.₇₅Ge₀.₂₅ from interface 1, the upper (001) face of Si₀.₇₅Ge₀.₂₅ under SiO₂", "stack": "HfO₂/SiO₂ on Si₀.₇₅Ge₀.₂₅(001)", "series": ["one dangling bond's passivants (at H104, a dangling bond on Si, backed by two Si and one Ge) in a stack of HfO₂/SiO₂ on Si₀.₇₅Ge₀.₂₅(001), by the passivant", "Cl on the dangling bonds in a stack of HfO₂/SiO₂ on Si₀.₇₅Ge₀.₂₅(001)", "Cl, at the dangling bond that H104 leaves in a stack of HfO₂/SiO₂ on Si(001), and in stacks of the same bonding, by the channel's share of Ge"], "model": "The clean cell has 289 atoms and is 10.9 × 10.9 Å in the plane. It repeats 16 Å of Si₀.₇₅Ge₀.₂₅, 6 Å of amorphous SiO₂, 10 Å of amorphous HfO₂ and 6 Å of amorphous SiO₂, with no vacuum. The cell is a periodic stack of 16 Å of Si₀.₇₅Ge₀.₂₅(001), at Si's r²SCAN lattice in the plane, and 10 Å of amorphous HfO₂, of about 9.5 g/cm³, with 6 Å of amorphous SiO₂ between them on each side. The alloy is ordered, and its outermost plane on each face is all Si. The channel's two faces have 24 Si–O and 4 Si–H bonds, and 2 Si–Si between their own atoms. The film has just enough oxygen to close every shell. The learned potentials NEP89 and PET-MAD melted the film and cooled it over about 160 ps, with restraints that kept the faces' chosen bonds, the layers and a small dipole, and kept it from crystallising. It was chosen from several such quenches for a clean gap and a weak field in the channel, in r²SCAN, as HfO₂/SiO₂ on Si(001), whose elements were then changed. r²SCAN made and undid 12 defects in it, to let it settle, and relaxed its atoms and its period. A real interface has many local structures, and this is only one model.", "method": "Plane-wave PAW DFT in our DFT code, with waves that fade out about a cutoff of 510 eV and end at 561, the one k-point (¼, ¼, ¼) and 0.01 eV of Gaussian smearing. The meta-GGA r²SCAN and the screened hybrid HSE06 each relaxed all the atoms, at a fixed lattice. The learned potential PET-MAD, which knows no charge, relaxed 11 starts of the bare defect and 38 with the passivant, and proposed their forms. Rough neutral single points, and then the relaxed states' orbitals, suggested which charges could be stable with the Fermi level between about -1.6 and 2.5 eV on HSE06's scale below. No charge past ±4 was tried, nor past ±2 in a cell that differs from the clean one only by an O atom or an added H. r²SCAN relaxed the likeliest forms, and any that were built by rule, with the charge +1, 0 or −1 when bare and 0 with the passivant. In each charge that the passivated one held, it also relaxed any new form among the lowest two that another learned potential found from those forms and 32 or more distortions. For the passivated defect that search had two rounds, whose starts and forms are counted together, repeats included. The second had more and other distortions, and handed up to twice as many forms to r²SCAN. HSE06 relaxed the lowest of them, and further starts. Each charge's lowest state was then solved again with a free spin and a search for lower electronic states. A charge counts only if it stays at the defect, and its periodic images are removed by this study's own solution of Komsa and Pasquarello's model for layered dielectrics. The single points are only of the charges that HSE06 holds. So small a cell can't show a shallow level. A layer's band edges are calculated apart, in the same functional on a k-mesh, and lined up by the potential at its inner atoms. They are the bulk material's, and lack a thin layer's confinement, though a monolayer's are those of the lone sheet. A crystal's have r²SCAN's shift from spin–orbit coupling, which nothing else has, and a glass's lie in the tails of its bands. No energy has vibrations or temperature.", "known_errors": "Against 10 measured activation energies of H₂'s reaction with dangling bonds and of the H's loss, with zero-point terms, HSE06 was 0.35 eV off on average (16% of their size). That missed our marks, but beat predicting no change between like cases. The others' mean misses were: HISS 0.36 eV (17%), r²SCAN 0.39 eV (18%). At the Si and Ge of a channel, its barriers counted from H₂ in the gas were on average 0.33 eV too low (21%), and its energies to free an H atom 0.48 eV too high (18%). Some of the measured barriers count from H₂ dissolved in the oxide, which could move that first error by 0.1 eV (6%) either way. Those are all in Si, SiGe, SiC or SiO₂, and no other material's, passivant's or step's energy was checked. r²SCAN's anharmonic X–H stretches were on average 2.6% from 12 measured ones, some of them on free surfaces. That failed our check, as it did no better between like cases than predicting no change. Against 10 measured levels of dangling bonds at Si and SiC under SiO₂, HSE06 was 0.58 eV off on average (28% of the gap). That failed our check, as it did no better between like cases than predicting no change. On Si its +1/0 levels were on average 0.31 eV too low (28%), and its 0/−1 levels 0.13 eV too high (12%). On SiC those of a C adatom over a second-layer C, which may not be the measured centre, were 2.01 eV too high (62%). Against 46 measured levels of main-group defects in bulk crystals, placed in the middle of such stacks' channels, HSE06 gave a value for 43, and was 0.13 eV off on average (7% of the gap). That missed our marks, but beat predicting no change between like cases. Against 24 measured levels of transition metals placed likewise, HSE06 was 0.18 eV off on average (13% of the gap). That passed our check. Against 9 measured levels in insulators, which are less surely assigned, HSE06 gave a value for 7, and was 0.54 eV off on average (8% of the insulator's calculated gap), mostly too low. That missed our marks, but beat predicting no change between like cases. Against 36 measured valence offsets at insulators, HSE06 was 0.73 eV off on average (36% of their size), mostly too low. That missed our marks, but beat predicting no change between like cases. HSE06's isotropic hyperfine couplings were a median of 22% from 9 measured ones. That missed our marks, but beat predicting no change between like cases. This stack's HSE06 barrier for holes from amorphous HfO₂ into amorphous SiO₂, as a mean over its interfaces, is 0.54 eV (53%) under the median of 2 laboratories' measurements. A 4×4 k-mesh moved r²SCAN's formation energies of seven defects by up to 0.03 eV (about 1%) in a stack on Si that is 12 Å wide, and a Si vacancy's by 0.18 eV (about 5%) in one of 11 Å. The search for forms had one round unless the method says two, and it can miss a lower one, above all in a glass. After one round, a harder search put some charge over 0.1 eV lower in r²SCAN in 18 of 70 random defects, by 0.55 eV on average (19% of those formation energies) and up to 1.3. After two, a third round did so in 8 of 50 others, by 0.47 eV on average (23% of those formation energies) and up to 1.0. A state with fewer than two unpaired electrons had our DFT code's light search for lower electronic states, and its standard one lowered none of 180 such states. In 139 defects, VASP's r²SCAN levels on the same structures differed by 0.02 eV on average (0.8% of the first layer's HSE06 gap). In 73 cases drawn at random, a wider search from another seed found a passivated form over 0.1 eV lower in r²SCAN for 21, by up to 3.44 eV (74% of its binding energy). In 69 cases, VASP's r²SCAN binding energy on the same structures differed by 0.03 eV on average (0.5%).", "notes": ["The stack was built round an H atom at this site, so a larger passivant may have less room than one that was there as the insulator grew.", "In each charge the search preferred forms in which the passivant stays as a cap on that atom. One with other bonds can be lower.", "Bare: At a level outside the gap of Si₀.₇₅Ge₀.₂₅, one of the two charges would in time give its carrier to those bands. It stays at the defect here, since this thin cell's gap is wider or its own atoms hold it.", "With the passivant: No other charge was run, as no form had an orbital at the defect that could take one in that range. This cell can't show a shallow level.", "With the passivant: The defect may have further levels in its own layer's wider gap, since a charge whose orbital lies in the bands of Si₀.₇₅Ge₀.₂₅ can't be kept on it here."], "conventions": "Edges, levels and orbitals count from each functional's own valence edge of Si₀.₇₅Ge₀.₂₅, where that layer comes nearest to the bare defect. A built-in field makes that edge vary with depth, which moves any energy that changes the charge. A binding energy is what it takes to remove the passivant, and a reaction energy is negative where passivation gives energy off. An energy at an edge or at mid-gap has the Fermi level there in Si₀.₇₅Ge₀.₂₅, and each defect in its lowest held charge. Atoms keep their numbers in the clean stack, added ones follow those, and z runs across the layers. Each near atom is at its periodic image nearest the defect, so a bond may cross the cell's edge. An IAO charge is an atom's charge in our DFT code's intrinsic atomic orbitals.", "band_edges_eV": {"HSE06": {"Si₀.₇₅Ge₀.₂₅": {"valence": 0.0, "conduction": 0.91}, "amorphous SiO₂": {"valence": -4.22, "conduction": 3.26}, "amorphous HfO₂": {"valence": -3.46, "conduction": 2.1}}, "HISS": {"Si₀.₇₅Ge₀.₂₅": {"valence": 0.0, "conduction": 1.17}, "amorphous SiO₂": {"valence": -4.73, "conduction": 3.81}, "amorphous HfO₂": {"valence": -3.91, "conduction": 2.45}}, "TASK": {"Si₀.₇₅Ge₀.₂₅": {"valence": 0.0, "conduction": 0.84}, "amorphous SiO₂": {"valence": -3.99, "conduction": 4.51}, "amorphous HfO₂": {"valence": -3.18, "conduction": 2.13}}, "r²SCAN": {"Si₀.₇₅Ge₀.₂₅": {"valence": 0.0, "conduction": 0.57}, "amorphous SiO₂": {"valence": -3.6, "conduction": 2.76}, "amorphous HfO₂": {"valence": -2.92, "conduction": 1.53}}, "G₀W₀ from HSE06, in the bulk crystal, on HSE06's scale, with no like correction to the defect's levels": {"known_error": "G₀W₀'s edges aren't shown to be better than the hybrids'. It has no vertex terms or vibrations, its gap of Si is 1.41 eV, or 26% over the 1.12 measured at room temperature, and a start from r²SCAN made seven crystals' gaps 6 to 15% narrower.", "Si₀.₇₅Ge₀.₂₅": {"valence": -0.55, "conduction": 0.63}}}, "binding_energy_eV": {"against a free Cl atom": {"with both in charge 0": {"HSE06": 4.04, "HISS": 4.08, "r²SCAN": 4.15}, "at the valence edge": {"HSE06": 4.04, "HISS": 4.08, "r²SCAN": 4.15}, "at mid-gap": {"HSE06": 4.04, "HISS": 4.08, "r²SCAN": 4.15}, "at the conduction edge": {"HSE06": 3.7, "HISS": 3.8, "r²SCAN": 3.93}}}, "reaction_energy_at_mid-gap_eV": {"exchanging atoms with Cl₂ molecules": {"HSE06": -2.74, "HISS": -2.87, "r²SCAN": -2.86}, "from HCl, giving off 1/2 H₂": {"HSE06": -1.76, "HISS": -1.85, "r²SCAN": -1.89}}, "effect on the gap of Si₀.₇₅Ge₀.₂₅": {"bare, it has a deep level in the gap; with the passivant, it is neutral across the gap": ["HSE06", "HISS", "r²SCAN"]}, "lowest_held_charges_as_the_Fermi_level_rises_through_that_gap": {"bare": {"HSE06": ["0", "−1"], "HISS": ["0", "−1"], "TASK": ["0", "−1"], "r²SCAN": ["0", "−1"]}, "passivated": {"HSE06": ["0"], "HISS": ["0"], "r²SCAN": ["0"]}}, "charge_transition_levels_eV": {"bare": {"+1/0": {"HSE06": -0.08, "HISS": -0.05, "TASK": -0.45, "r²SCAN": -0.27}, "0/−1": {"HSE06": 0.57, "HISS": 0.9, "TASK": 0.31, "r²SCAN": 0.34}}, "passivated": "No deep level was found."}, "agreement_of_the_functionals": {"spread_of_the_binding_energy_at_mid-gap": "0.11 eV, or 3% of HSE06's binding energy", "all_give_the_reaction_with_the_elements_one_sign": true, "all_give_one_effect_on_the_gap": true}, "bare_at_mid-gap_in_HSE06": [{"charge": "0", "net_spin_moment_mu_B": 1, "atoms": [{"atom": "Si93", "bonds_angstrom": {"Si82": 2.346, "Ge87": 2.401, "Si92": 2.421}, "bond_angles_degrees": [106.7, 109.2, 112.4], "iao_charge": -0.02, "iao_charge_in_the_clean_stack": 0.09}], "largest_move_of_a_host_atom_angstrom": {"within 5 Å": 0.06, "beyond": 0.01}, "hirshfeld_spins": {"Si93": 0.59}, "hyperfine_couplings_MHz": [{"atom": "Si93", "isotope": "Si-29", "isotropic": -286.3, "principal_values": [-421.9, -219.5, -217.4]}, {"atom": "Si92", "isotope": "Si-29", "isotropic": -21.7, "principal_values": [-32.9, -17.0, -15.1]}, {"atom": "Ge79", "isotope": "Ge-73", "isotropic": -24.8, "principal_values": [-27.2, -24.0, -23.1]}, {"atom": "Ge74", "isotope": "Ge-73", "isotropic": -18.1, "principal_values": [-21.0, -16.9, -16.5]}], "localised_orbitals": [{"eV": -0.47, "spin": "up", "filling": 1.0, "share_on_the_near_atoms": 0.48, "largest_shares": {"Si93": 0.22, "Ge79": 0.04, "Si71": 0.04, "Ge87": 0.04}}, {"eV": 0.95, "spin": "down", "filling": 0.0, "share_on_the_near_atoms": 0.72, "largest_shares": {"Si93": 0.4, "Si92": 0.06}}], "included_correction_for_periodic_images_eV": 0.0}], "passivated_in_HSE06": [{"charge": "0", "net_spin_moment_mu_B": 0, "atoms": [{"atom": "Cl290", "bonds_angstrom": {"Si93": 2.068}, "iao_charge": -0.28}, {"atom": "Si93", "bonds_angstrom": {"Cl290": 2.068, "Si82": 2.361, "Ge87": 2.409, "Si92": 2.433}, "bond_angles_degrees": [105.4, 106.8, 109.0, 111.2, 111.9, 112.4], "iao_charge": 0.31, "iao_charge_in_the_clean_stack": 0.09}], "new_bonds_angstrom": {"Si93–Cl290": 2.07}, "largest_move_of_a_host_atom_angstrom": {"within 5 Å": 0.08, "beyond": 0.03}, "included_correction_for_periodic_images_eV": 0.0, "near_atoms_angstrom": {"Cl290": [0.13, 0.26, 0.99], "Si93": [-0.13, -0.26, -0.99], "Si92": [-1.93, -1.9, -1.0], "Si82": [-0.88, 1.58, -2.27], "Ge87": [1.89, -1.13, -1.98], "O103": [-2.68, -1.98, 0.48], "Si90": [-2.52, 2.75, -1.09], "O105": [3.03, 2.45, 0.34], "O214": [-3.2, -0.37, 2.51], "O289": [2.35, 1.77, 2.83], "O120": [-2.49, 2.16, 2.43], "O201": [1.52, -0.55, 3.84], "Ge79": [0.51, -2.46, -3.58], "O220": [1.33, 3.79, 1.74], "Si84": [-0.92, -3.75, -2.14], "Si251": [2.72, 2.97, 1.84], "Ge74": [-2.21, 0.35, -3.83], "Si83": [-3.53, -1.05, -2.46], "Si138": [2.39, 0.81, 4.11]}}], "run_times": ["r²SCAN relaxation in our DFT code, 6 runs (288 to 289 atoms): 197 to 477 s each on 16 vCPUs (AMD EPYC, Intel Xeon Platinum 8488C).", "search of the defect's forms with the learned potential PET-MAD, 3 runs (288 to 289 atoms): 235 to 363 s each on 16 vCPUs (AMD EPYC, Intel Xeon).", "r²SCAN single point with a search for lower states in our DFT code, 5 runs (288 to 289 atoms): 213 to 533 s each on 32 vCPUs (AMD EPYC).", "r²SCAN rough single points on the proposed forms in our DFT code, 2 runs (288 to 289 atoms): 97 to 116 s each on 16 vCPUs (AMD EPYC).", "r²SCAN relaxation in our DFT code, 3 runs (288 atoms): 204 to 219 s each on 32 vCPUs (AMD EPYC).", "HSE06 relaxation in our DFT code (289 atoms): 642 s on 32 vCPUs (AMD EPYC).", "HSE06 single point with a search for lower states in our DFT code, 4 runs (288 to 289 atoms): 69 to 87 s each on one H200.", "HSE06 relaxation in our DFT code, 3 runs (288 atoms): 26 to 40 s each on one H200.", "HISS single point with a search for lower states in our DFT code, 3 runs (288 atoms): 90 to 106 s each on one H200.", "HISS single point with a search for lower states in our DFT code (289 atoms): 105 s on one H100.", "TASK single point with a search for lower states in our DFT code, 4 runs (288 to 289 atoms): 205 to 463 s each on 32 vCPUs (AMD EPYC).", "relaxations with a learned potential, and not DFT, 2 runs (289 atoms): 7 to 10 s each on one shared H100.", "HSE06 relaxation in our DFT code (289 atoms): 42 s on one H100.", "HSE06 single point with a search for lower states in our DFT code (289 atoms): 82 s on one H100.", "HISS single point with a search for lower states in our DFT code (289 atoms): 1,530 s on 60 vCPUs (AMD EPYC)."]}